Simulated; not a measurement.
{"formula": "BaAl3", "space_group": "P6_3/mmc", "property": "Bader charges", "method": {"name": "r²SCAN, with Bader's analysis of the density", "program": "our DFT code", "known_error": "In our tests on over 100 crystals, our DFT code's and VASP's mean charges of an element differed by 0.01 e in the median, and by about 0.3 e at most, in perchlorates, where our DFT code's match a calculation with all the electrons."}, "notes": ["A Bader charge is not an oxidation state: in a salt it's usually smaller, and in an alloy it also counts how the atoms share the space.", "Our own script averages the atoms' charges, and gives any maximum of the density on a bond between two like atoms of a non-metal or metalloid to those atoms.", "Electrons between the atoms, as in an electride, count as an atom's unless the density has a maximum there."], "values": {"mean_charges_e": {"Ba": 1.16, "Al": -0.39}, "mean_basin_volumes_Å3": {"Ba": 30.2, "Al": 26.5}}, "structure": {"cell": {"a": 7.444, "c": 4.576}, "sites": [["Ba", "2c", "1/3", "2/3", 0.25], ["Al", "6h", 0.8767, 0.7534, 0.25]], "relaxed_in": "r²SCAN", "starting_structure": "a calculated one from the Open Quantum Materials Database"}, "ground_state": {"method": "r²SCAN", "program": "our DFT code", "energy_above_hull_meV_per_atom": 87, "magnetic_order": "none"}, "run_times": {"this_property": ["Our DFT code, r²SCAN single point with Bader charges (8 atoms, 539 k-points): 19 s on 4 vCPUs (Intel Xeon)."]}}